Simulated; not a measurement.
{"formula": "YbSn", "space_group": "P4/mmm", "property": "relaxed structure and formation energy", "method": {"name": "r²SCAN", "program": "dft", "known_error": "On alloys and other crystals with few anions or none in our tests, it missed measured formation enthalpies by 0.05 eV per atom and volumes by 1.5% on average."}, "notes": ["A learned potential took the relaxation's first steps, and DFT finished it. No distortion of lower symmetry was looked for, except any that an order of spins or orbitals brings, so the crystal may be unstable against one.", "The values with spin–orbit coupling rest on a further run, with no atom moved. All the others leave it out.", "The hull is built from a list of measured and predicted phases of these elements, in the same method. Most of those were relaxed by a learned potential and then loosely by DFT, which in a few left the potential's cell as it was.", "The states at the Fermi level are averaged over about 0.1 eV.", "The formation energy is relative to fcc Yb and grey Sn.", "A real form can lie above another if it is made at high pressure or temperature. DFT can also misrank two forms, as r²SCAN puts rutile above anatase, and hcp Co above bcc.", "r²SCAN binds trivalent Yb too weakly, by about 0.6 eV for each Yb atom beyond its usual error, and divalent YbCl₂ by 0.4, in our tests against measurement. It also puts Yb's filled 4f levels too high, which narrows the gap of a compound of divalent Yb or closes it. r²SCAN puts grey tin, the reference for Sn, about 0.1 eV per atom too far below white tin, the metal (against the real difference in Mehl et al., arXiv:2010.07168). So a metal's formation energy can be about 0.1 eV too high for each Sn atom, as our fit to measured intermetallics also finds, with a wide scatter. That changes its energy above the hull only where elemental Sn is a competing phase."], "caution": "Some of these results are doubtful; see the notes after them.", "values": {"formation_energy_eV_per_atom": -0.723, "energy_above_hull_meV_per_atom": 13, "cohesive_energy_eV_per_atom": 3.37, "band_gap_eV": 0.0, "states_at_fermi_level_per_eV_per_atom": 0.61, "unenhanced_sommerfeld_coefficient_mJ_per_K2_per_mol_of_atoms": 1.45, "density_g_per_cm3": 9.18, "volume_Å3_per_atom": 26.4, "magnetic_order": "none", "formation_energy_with_spin_orbit_eV_per_atom": -0.722, "band_gap_with_spin_orbit_eV": 0.0, "states_at_fermi_level_with_spin_orbit_per_eV_per_atom": 0.91, "dimensions_of_bonding": 3, "is_polar": false, "nearest_neighbours_Å": {"Yb–Sn": 3.29}, "neighbours": {"Yb": "8 Sn at 3.29 Å and 4 Yb at 3.46 Å", "Sn": "8 Yb at 3.29 Å and 4 Sn at 3.46 Å [cuboctahedron]"}, "lowest_mixture_of_other_formulas": [{"formula": "Yb5Sn4", "space_group": "Pnma", "share_of_atoms": 0.692, "formation_energy_eV_per_atom": -0.779, "structure_is_from": "the Materials Project"}, {"formula": "Yb3Sn5", "space_group": "Cmcm", "share_of_atoms": 0.308, "formation_energy_eV_per_atom": -0.589, "structure_is_from": "the Materials Project"}], "energy_above_that_mixture_meV_per_atom": -3}, "measured": ["Measured at an unlisted temperature: a = 3.507 Å and c = 4.400 Å (Palenzona and Cirafici, Journal of the Less-Common Metals 46, 321, 1976; COD 1541076). The relaxed volume is 2.4% smaller.", "Measured: volume 27.06 Å³/atom (diffraction)."], "structure": {"cell": {"a": 3.461, "c": 4.408}, "sites": [["Yb", "1a", 0, 0, 0], ["Sn", "1d", 0.5, 0.5, 0.5]], "relaxed_in": "r²SCAN", "before_relaxation": {"source": "a measured one from the Crystallography Open Database", "space_group": "P4/mmm", "cell": {"a": 3.507, "c": 4.4}, "sites": [["Yb", "1a", 0, 0, 0], ["Sn", "1d", 0.5, 0.5, 0.5]]}}, "notes_on_the_results": {"notes": ["The crystal lies 13 meV per atom above another structure of this formula, one built by analogy with a form of CaSn, in space group Cmcm. That structure has a formation energy of −0.736 eV per atom and 28.8 Å³ per atom, and is listed with 4 atoms in its primitive cell. On its own mesh of k-points, that structure's gap is zero in r²SCAN.", "The relaxed crystal is itself among the listed phases, one from the Materials Project, and the Materials Project or the COD lists a sample in its space group.", "No lower state came from starting with parallel or opposed spins. The first, coarse run had moments, which died in the relaxation.", "Spin–orbit coupling's change in the states at the Fermi level is so large that it may come from a sharp peak in the density of states, and is then unreliable."]}, "run_times": {"relaxation_and_ground_state": ["r²SCAN single point, 11 runs: from 2 s (2 atoms, 1,152 k-points, light settings) to 46 s (4 atoms, 576 k-points, spin-polarised, light settings) on 4 vCPUs, summing to 2.9 min.", "r²SCAN relaxation, 3 runs (2 atoms): from 56 s to 2.2 min (both of those: 1,536 k-points, spin-polarised, 5 steps) on 4 vCPUs, summing to 4.2 min.", "r²SCAN single point with band energies (2 atoms, 768 k-points, bands at 366 k-points): 14 s on 4 vCPUs (Intel Xeon Platinum 8488C).", "r²SCAN single point with density of states (2 atoms, 2,744 k-points): 23 s on 4 vCPUs (Intel Xeon Platinum 8488C).", "r²SCAN+SOC single point with density of states (2 atoms, 2,744 k-points): 1.7 min on 4 vCPUs (Intel Xeon Platinum 8375C).", "Together these used 38 vCPU-minutes."]}}